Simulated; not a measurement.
{"material": "amorphous SiO₂/largely crystalline HfO₂ with an oxide layer of 50% Hg and 50% La", "family": "dipole layers between amorphous silica and largely crystalline hafnia", "design": {"dopant": "La", "codopant": "Hg", "share": 50}, "added_cations_1e14_per_cm2": {"Hg": 3.63, "La": 3.63}, "method": "Learned potentials made this structure. NEP89 quenched the two films, and PET-MAD relaxed them, and then, with every mass set to 25 u, melted the middle of the stack at 5000 K, held it at 3200 K for 4.5 ps, cooled it to 1400 K in 9 ps and then to 100 K, and relaxed it. r²SCAN at 500 eV (PAW, Γ point, dipole correction) then relaxed it for up to 12 steps, towards 0.12 eV/Å. Atoms tagged 0 stayed where the potentials put them, and those tagged 2 moved as one body. The undoped stacks' and crystalline oxides' values were calculated beforehand in the DFT code, with the same PAW files. A threshold shift is the vacuum step of a blank, which is the same stack with a layer of HfO₂, less this stack's.", "check_against_measurements": "This method missed its check: for six elements, differences between mean shifts were 0.32 V off, where 0.25 was allowed and predicting no change gives 0.44. That supports a large change's direction, and not its size. The other quantities are unchecked. No measured shift was compared for Hg.", "limits": "There is no silicon channel, gate metal or fixed charge, and the layer was put at the interface by hand. The potentials have no explicit long-range electrostatics. PET-MAD's energies favour large dipoles more than r²SCAN's do, so it probably exaggerates differences between layers. The slab's free faces can set its gap. The melt's height is fixed by an assumed volume for each oxide, which the added thickness mostly repeats.", "note": "This is one small glass. Its step scatters from glass to glass by 0.6 to 1.2 V, depending on the layer, so only the mean of many is a prediction. A state's shares are as the DFT code divides it among the atoms, and another division would give other shares.", "zero_of_the_shifts": "The blank only adds HfO₂ to HfO₂, which should shift nothing, yet its vacuum step lies 0.26 ± 0.05 V from that of the stack with no layer, for an unknown cause. So the zero of these shifts is unsure by about that much, and those from the blank were mostly more negative than the measured ones.", "r2SCAN": {"vacuum_step_hafnia_less_silica_eV": -0.199, "slab_gap_eV": 2.769, "highest_filled_state_shares": {"O": 0.95, "Si": 0.0, "Hf": 0.05, "Hg": 0.0, "La": 0.0}, "lowest_empty_state_shares": {"O": 0.52, "Si": 0.03, "Hf": 0.01, "Hg": 0.41, "La": 0.03}, "threshold_shift_V": -1.091, "largest_force_left_eV_per_angstrom": 0.086, "dopants": {"Hg": {"effective_coordination_number": 2.11, "oxygen_bond_angstrom": 2.038, "share_of_its_oxygens_on_Si": 0.57, "share_of_its_oxygens_on_Hf": 0.29}, "La": {"effective_coordination_number": 5.2, "oxygen_bond_angstrom": 2.419, "share_of_its_oxygens_on_Si": 0.53, "share_of_its_oxygens_on_Hf": 0.47}}, "Si_O_Si_bridges": 40, "oxygens_on_one_Si": 16, "O_O_bonds": 0}, "structure_from_the_learned_potentials": {"cell_angstrom": [10.5, 10.5, 30.0], "elements": "O Si O Si O O O Si Si Si Si O O O O O O O Si O O O O O O O O Si Si O O O Si Si Si Si O O O O O Si O Si Si O O Si O O O Si Si Si O O Si O O O O O O O O O O Si Si O O Si O O O Hf Hf O O O O Hf Hf O O Hf O O O Hf Hf O Hf O O O O O O Hf Hf Hf O Hf Hf O O O O O O O O O Hf Hf Hf O O O O Hf Hf O O O Hf O O Hf O Hf Hf O Hf O O O O Hf O O O O O O O Hg O Hg O La O O La La Hg La Hg O O O", "tags": "000111001000100001110011001000101100001100001110000111111100111110111110122111221122221221111121112222111211111111122221222222111121212122122222111111111111111111", "positions_angstrom": [[5.39, 8.342, 6.111], [2.246, 3.444, 6.195], [2.34, 6.485, 8.179], [3.499, 8.941, 11.08], [8.78, 2.079, 9.783], [6.476, 8.695, 12.589], [1.194, 2.421, 5.477], [0.856, 8.887, 6.693], [7.931, 3.452, 9.902], [4.861, 2.137, 6.81], [2.404, 6.354, 6.55], [0.125, 1.775, 7.802], [10.176, 10.399, 10.498], [1.341, 10.381, 6.256], [5.27, 7.155, 8.427], [6.27, 3.005, 6.821], [5.158, 4.375, 8.67], [0.453, 4.976, 12.002], [2.832, 1.52, 11.011], [5.408, 6.522, 13.668], [3.773, 2.955, 5.902], [7.704, 4.504, 8.705], [1.019, 9.63, 12.845], [1.514, 1.804, 15.645], [3.962, 6.274, 6.181], [1.108, 8.76, 8.291], [2.361, 7.976, 10.483], [6.443, 4.4, 7.674], [5.823, 9.786, 6.725], [7.312, 9.922, 6.136], [7.571, 10.467, 10.757], [1.628, 7.661, 5.955], [6.0, 4.991, 13.945], [7.864, 0.772, 15.985], [0.986, 2.712, 8.782], [5.941, 8.342, 9.282], [6.418, 5.698, 6.682], [5.719, 9.681, 8.353], [3.244, 10.486, 10.72], [2.773, 1.631, 12.62], [4.353, 1.982, 8.361], [0.433, 1.247, 6.299], [5.031, 0.62, 6.251], [8.786, 10.09, 6.689], [10.17, 10.121, 12.148], [4.905, 8.543, 10.476], [3.764, 8.577, 12.662], [1.553, 7.498, 9.193], [9.752, 8.802, 6.426], [9.444, 0.815, 5.837], [1.853, 4.984, 5.86], [1.387, 3.406, 15.386], [10.334, 5.098, 10.511], [5.197, 8.102, 13.394], [9.617, 0.988, 12.795], [10.341, 3.849, 14.908], [7.6, 8.98, 11.46], [3.945, 2.72, 10.746], [0.121, 3.906, 9.43], [8.699, 10.322, 8.304], [7.326, 8.05, 10.094], [5.158, 4.22, 15.173], [8.093, 9.876, 15.174], [0.291, 6.529, 9.816], [1.614, 1.901, 10.033], [2.088, 3.343, 7.794], [8.746, 4.477, 10.921], [8.821, 0.445, 9.795], [4.964, 2.99, 9.525], [6.445, 2.837, 10.229], [9.043, 8.846, 12.193], [5.295, 6.881, 6.825], [0.816, 9.177, 18.637], [7.733, 0.606, 24.518], [7.404, 9.356, 22.705], [4.68, 5.949, 20.137], [7.251, 0.637, 18.82], [0.934, 7.643, 20.948], [10.173, 0.611, 24.468], [4.876, 9.362, 22.509], [8.742, 0.82, 17.355], [5.316, 2.643, 16.611], [1.042, 4.106, 22.994], [2.482, 4.105, 24.52], [4.923, 7.61, 24.467], [8.878, 5.856, 24.094], [7.774, 7.643, 17.299], [7.732, 4.106, 24.523], [2.155, 2.356, 22.706], [10.207, 2.534, 20.339], [7.359, 7.82, 19.224], [0.916, 2.7, 18.768], [7.281, 3.967, 19.284], [6.042, 0.636, 20.856], [2.482, 0.605, 24.52], [9.093, 7.327, 20.02], [6.027, 7.704, 20.881], [0.479, 0.638, 20.719], [7.405, 2.357, 22.707], [3.627, 5.855, 24.095], [3.628, 9.354, 24.094], [6.292, 4.107, 22.995], [3.797, 5.698, 18.31], [10.474, 5.892, 20.38], [10.262, 9.21, 20.295], [2.154, 9.356, 22.706], [6.067, 3.988, 20.882], [2.676, 9.595, 16.6], [3.591, 4.025, 20.233], [0.87, 4.108, 20.964], [2.319, 3.94, 14.138], [3.632, 2.658, 17.669], [9.114, 4.483, 19.782], [1.744, 4.397, 16.593], [4.63, 2.281, 20.411], [1.041, 0.606, 22.995], [8.878, 2.356, 24.096], [10.173, 4.111, 24.464], [10.127, 2.363, 22.51], [5.896, 2.326, 18.826], [7.733, 7.606, 24.52], [1.042, 7.606, 22.992], [8.878, 9.356, 24.094], [2.482, 7.604, 24.518], [10.126, 9.365, 22.508], [10.126, 5.865, 22.509], [4.71, 9.422, 20.392], [4.403, 1.717, 14.963], [7.038, 3.833, 17.258], [2.389, 4.195, 18.469], [2.155, 5.854, 22.706], [3.957, 3.041, 13.593], [6.292, 7.606, 22.994], [1.118, 5.811, 18.784], [6.291, 0.605, 22.994], [4.906, 8.853, 14.799], [7.405, 5.855, 22.708], [10.173, 7.611, 24.465], [3.672, 7.784, 19.837], [3.627, 2.355, 24.096], [4.877, 2.362, 22.512], [4.922, 4.11, 24.467], [4.923, 0.608, 24.466], [4.876, 5.865, 22.51], [6.365, 0.829, 16.763], [0.856, 7.496, 15.196], [3.555, 0.587, 19.946], [9.712, 8.688, 15.25], [5.961, 9.412, 18.81], [0.701, 6.295, 13.558], [6.459, 5.896, 19.155], [2.646, 10.324, 14.473], [8.323, 2.116, 19.757], [7.841, 2.042, 14.998], [8.895, 3.042, 13.176], [1.874, 0.721, 17.988], [6.291, 8.274, 16.155], [2.304, 7.558, 17.708], [8.757, 4.094, 16.219], [8.391, 9.691, 19.674], [7.586, 4.924, 14.083], [5.433, 4.07, 12.716]]}, "structure_after_r2SCAN": {"cell_angstrom": [10.5, 10.5, 30.0], "elements": "O Si O Si O O O Si Si Si Si O O O O O O O Si O O O O O O O O Si Si O O O Si Si Si Si O O O O O Si O Si Si O O Si O O O Si Si Si O O Si O O O O O O O O O O Si Si O O Si O O O Hf Hf O O O O Hf Hf O O Hf O O O Hf Hf O Hf O O O O O O Hf Hf Hf O Hf Hf O O O O O O O O O Hf Hf Hf O O O O Hf Hf O O O Hf O O Hf O Hf Hf O Hf O O O O Hf O O O O O O O Hg O Hg O La O O La La Hg La Hg O O O", "tags": "000111001000100001110011001000101100001100001110000111111100111110111110122111221122221221111121112222111211111111122221222222111121212122122222111111111111111111", "positions_angstrom": [[5.39, 8.342, 6.111], [2.246, 3.444, 6.195], [2.34, 6.485, 8.179], [3.472, 8.998, 11.068], [8.754, 2.096, 9.708], [6.392, 8.882, 12.59], [1.194, 2.421, 5.477], [0.856, 8.887, 6.693], [7.917, 3.456, 9.902], [4.861, 2.137, 6.81], [2.404, 6.354, 6.55], [0.125, 1.775, 7.802], [10.139, 10.434, 10.495], [1.341, 10.381, 6.256], [5.27, 7.155, 8.427], [6.27, 3.005, 6.821], [5.158, 4.375, 8.67], [0.394, 5.087, 12.008], [2.805, 1.588, 11.033], [5.352, 6.748, 13.743], [3.773, 2.955, 5.902], [7.704, 4.504, 8.705], [0.965, 9.773, 12.843], [1.34, 2.116, 15.663], [3.962, 6.274, 6.181], [1.108, 8.76, 8.291], [2.33, 8.027, 10.48], [6.443, 4.4, 7.674], [5.823, 9.786, 6.725], [7.312, 9.922, 6.136], [7.52, 10.52, 10.71], [1.628, 7.661, 5.955], [5.88, 5.187, 13.888], [7.762, 1.056, 16.021], [0.986, 2.712, 8.782], [5.941, 8.342, 9.282], [6.418, 5.698, 6.682], [5.719, 9.681, 8.353], [3.254, 10.562, 10.768], [2.676, 1.81, 12.619], [4.353, 1.982, 8.361], [0.433, 1.247, 6.299], [5.031, 0.62, 6.251], [8.786, 10.09, 6.689], [10.106, 10.228, 12.154], [4.859, 8.567, 10.439], [3.698, 8.677, 12.65], [1.553, 7.498, 9.193], [9.752, 8.802, 6.426], [9.444, 0.815, 5.837], [1.853, 4.984, 5.86], [1.261, 3.721, 15.427], [10.319, 5.117, 10.499], [5.121, 8.302, 13.417], [9.526, 1.114, 12.728], [10.222, 4.207, 14.968], [7.544, 9.069, 11.476], [3.916, 2.767, 10.721], [0.121, 3.906, 9.43], [8.699, 10.322, 8.304], [7.297, 8.075, 10.144], [5.044, 4.436, 15.127], [7.963, 10.14, 15.229], [0.281, 6.533, 9.775], [1.591, 1.906, 10.033], [2.088, 3.343, 7.794], [8.741, 4.486, 10.902], [8.796, 0.472, 9.78], [4.961, 2.995, 9.528], [6.432, 2.86, 10.253], [8.977, 8.953, 12.228], [5.295, 6.881, 6.825], [0.612, 9.529, 18.621], [7.522, 0.983, 24.499], [7.194, 9.733, 22.686], [4.492, 6.312, 20.134], [7.074, 0.986, 18.838], [0.736, 8.002, 20.922], [9.962, 0.988, 24.448], [4.665, 9.739, 22.489], [8.612, 1.106, 17.4], [5.128, 2.941, 16.637], [0.831, 4.483, 22.974], [2.271, 4.481, 24.501], [4.712, 7.987, 24.448], [8.667, 6.233, 24.074], [7.652, 7.987, 17.319], [7.522, 4.483, 24.503], [1.944, 2.733, 22.686], [10.002, 2.905, 20.324], [7.168, 8.179, 19.233], [0.697, 3.052, 18.735], [7.087, 4.332, 19.26], [5.849, 1.006, 20.832], [2.272, 0.982, 24.5], [8.891, 7.693, 20.028], [5.83, 8.07, 20.865], [0.277, 1.009, 20.688], [7.194, 2.734, 22.687], [3.416, 6.232, 24.075], [3.417, 9.731, 24.074], [6.081, 4.484, 22.976], [3.578, 6.059, 18.335], [10.264, 6.258, 20.37], [10.065, 9.574, 20.286], [1.944, 9.733, 22.686], [5.874, 4.356, 20.855], [2.496, 9.901, 16.592], [3.398, 4.379, 20.24], [0.686, 4.478, 20.931], [2.17, 4.183, 14.125], [3.446, 2.994, 17.707], [8.909, 4.842, 19.788], [1.68, 4.737, 16.585], [4.442, 2.639, 20.392], [0.83, 0.983, 22.975], [8.668, 2.733, 24.076], [9.962, 4.488, 24.445], [9.916, 2.74, 22.49], [5.714, 2.682, 18.802], [7.522, 7.983, 24.5], [0.832, 7.983, 22.972], [8.667, 9.733, 24.075], [2.271, 7.981, 24.498], [9.916, 9.742, 22.489], [9.915, 6.242, 22.489], [4.512, 9.783, 20.378], [4.229, 1.975, 14.997], [6.856, 4.179, 17.223], [2.175, 4.538, 18.516], [1.944, 6.231, 22.686], [3.8, 3.278, 13.601], [6.081, 7.983, 22.974], [0.872, 6.136, 18.741], [6.081, 0.982, 22.974], [4.807, 9.128, 14.776], [7.194, 6.232, 22.688], [9.963, 7.988, 24.445], [3.475, 8.152, 19.845], [3.417, 2.732, 24.076], [4.666, 2.738, 22.492], [4.712, 4.487, 24.447], [4.712, 0.984, 24.446], [4.665, 6.241, 22.491], [6.244, 1.177, 16.75], [0.663, 7.693, 15.175], [3.368, 0.946, 19.93], [9.546, 8.904, 15.271], [5.77, 9.768, 18.79], [0.572, 6.481, 13.542], [6.254, 6.258, 19.128], [2.554, 10.539, 14.485], [8.121, 2.486, 19.747], [7.844, 2.29, 14.999], [8.939, 3.212, 13.212], [1.667, 1.064, 17.997], [6.165, 8.585, 16.169], [2.08, 7.872, 17.722], [8.579, 4.403, 16.207], [8.187, 10.043, 19.696], [7.466, 5.052, 13.954], [5.195, 4.355, 12.656]]}, "run_times": ["melt and quench of 2 cells with the learned potential PET-MAD, 64 runs (162 atoms): 2,483 to 5,645 s each on 4 vCPUs (AMD EPYC, Intel Xeon).", "r²SCAN relaxation, 117 runs (162 atoms): 129 to 1,489 s each on 16 vCPUs (AMD EPYC, Intel Xeon).", "HSE06 single point, 3 runs (162 atoms): 426 to 849 s each on 16 vCPUs (AMD EPYC, Intel Xeon)."]}